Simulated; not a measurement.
{"formula": "Ba2Au4In3Ge", "space_group": "P-4m2", "property": "electric field gradients and quadrupole couplings", "method": {"name": "r²SCAN", "program": "dft", "known_error": "These runs use's own PAW data, which differ from the ground state's."}, "notes": ["The gradients are for atoms at rest. Vzz is the tensor's principal value of largest size. A coupling is the size of eQVzz/h, for the isotope's tabulated quadrupole moment Q (Stone, IAEA, INDC(NDS)-0833, 2021). A site's number counts its element's sites in the structure's order.", "Spin–orbit coupling is left out, which can move the gradients at and beside Au and In. In our tests it moved some heavy elements' by next to nothing, and Bi's in Bi₂Se₃ by over half."], "caution": "Some of these results are doubtful; see the notes after them.", "structure": {"cell": {"a": 4.87, "c": 10.801}, "sites": [["Ba", "2g", 0, 0.5, 0.2525], ["Au", "1a", 0, 0, 0], ["Au", "1b", 0.5, 0.5, 0], ["Au", "2g", 0, 0.5, 0.6204], ["In", "1c", 0.5, 0.5, 0.5], ["In", "2g", 0, 0.5, 0.8769], ["Ge", "1d", 0, 0, 0.5]], "relaxed_in": "r²SCAN", "starting_structure": "a calculated one from the Alexandria database"}, "values": {"sites": {"Ba": {"Vzz_1e21_V_per_m2": -1.34, "asymmetry": 0.74, "isotope": "137Ba", "quadrupole_coupling_size_MHz": 7.62, "highest_NQR_line_MHz": 4.14}, "Au1": {"Vzz_1e21_V_per_m2": 8.93, "asymmetry": 0.0, "Vzz_axis": "along c", "isotope": "197Au", "quadrupole_coupling_size_MHz": 118, "highest_NQR_line_MHz": 59.1}, "Au2": {"Vzz_1e21_V_per_m2": 8.58, "asymmetry": 0.0, "Vzz_axis": "along c", "isotope": "197Au", "quadrupole_coupling_size_MHz": 114, "highest_NQR_line_MHz": 56.8}, "Au3": {"Vzz_1e21_V_per_m2": -2.91, "asymmetry": 0.82, "Vzz_axis": "at right angles to c", "isotope": "197Au", "quadrupole_coupling_size_MHz": 38.4, "highest_NQR_line_MHz": 21.3}, "In1": {"Vzz_1e21_V_per_m2": -6.63, "asymmetry": 0.0, "isotope": "115In", "quadrupole_coupling_size_MHz": 124, "highest_NQR_line_MHz": 20.6}, "In2": {"Vzz_1e21_V_per_m2": -2.33, "asymmetry": 0.22, "isotope": "115In", "quadrupole_coupling_size_MHz": 43.4, "highest_NQR_line_MHz": 7.21}, "Ge": {"Vzz_1e21_V_per_m2": -6.32, "asymmetry": 0.0, "isotope": "73Ge", "quadrupole_coupling_size_MHz": 30.0, "highest_NQR_line_MHz": 4.99}}}, "ground_state": {"method": "r²SCAN", "program": "dft", "energy_above_hull_meV_per_atom": 43, "magnetic_order": "none"}, "notes_on_the_results": {"notes": ["At Au3, a coarser mesh of k-points changes the gradient by 8%.", "By Löwdin's projections in the DFT code, Au1's d orbitals hold 9.67 electrons, and dxy + dx²−y² − (dxz + dyz)/2 − dz² is −0.01, with z along the axis of Vzz; Au2's d orbitals hold 9.67 electrons, and dxy + dx²−y² − (dxz + dyz)/2 − dz² is −0.01, with z along the axis of Vzz; Au3's d orbitals hold 9.60 electrons, and dxy + dx²−y² − (dxz + dyz)/2 − dz² is +0.02, with z along the axis of Vzz. These counts move charge from anions to cations, so they compare only between sites with like neighbours, and to about 0.03 electron. A positive imbalance makes Vzz more positive, but uneven p orbitals, which aren't counted, often outweigh it.", "The gradient at Au1, Au2 and Au3 is less sure than the known error says. Those of linear gold(I) were 11 to 38% too small, and those of square-planar gold(III) up to 1.9 mm/s off, most of all where the measured one is near zero.", "At Ba, In1, In2 and Ge, a coarser mesh of k-points may change the gradient by up to a quarter, or by 0.04 × 10²¹ V/m² where it is small.", "Where the asymmetry is near 1, Vzz's sign and axis say little."]}, "run_times": {"this_property": ["r²SCAN single point with electric field gradients (10 atoms, 1,568 k-points): 1.8 min on 4 vCPUs (Intel Xeon).", "r²SCAN single point with electric field gradients on a coarser k-mesh as a check (10 atoms, 726 k-points): 55 s on 4 vCPUs (Intel Xeon).", "r²SCAN single point (10 atoms, 384 k-points): 41 s on 4 vCPUs (AMD EPYC).", "Together these used 14 vCPU-minutes."]}}